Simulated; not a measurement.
{"formula": "La6GaSb2", "space_group": "P-62m", "property": "plasma frequency and Fermi velocity", "method": {"name": "r²SCAN+rVV10", "program": "The DFT code and BoltzTraP2 26.3.1", "known_error": "In our tests on 28 metals, its plasma frequencies missed the measured ones by 13% in the median and were mostly too high, most of all in the magnets Fe and FeSn, at 1.7 and 2.6 times the measured."}, "notes": ["BoltzTraP2 interpolated the bands from 80 irreducible k-points. The sums over the Fermi surface are at 300 K, without spin–orbit coupling. The plasma frequency is Drude's, unscreened. All electrons are taken to have one mean free path λ, which isn't calculated. Correlations that make electrons heavier are left out.", "These are the figures of the magnetic order that is given, and can change much with that order.", "The remaining notes are on the crystal's structure and ground state.", "r²SCAN+rVV10 can give a metal moments that are too large, or that the real one lacks, and can choose the wrong order."], "values": {"plasma_frequency_eV": 1.6, "rms_fermi_velocity_1e5_m_per_s": 2.41, "resistivity_times_mean_free_path_1e-16_ohm_m2": 53.8, "lowest_plasma_frequency_eV": 1.25, "highest_plasma_frequency_eV": 2.13, "resistivity_times_mean_free_path_along_best_axis_1e-16_ohm_m2": 33.5, "resistivity_times_mean_free_path_along_worst_axis_1e-16_ohm_m2": 77.1, "spin_polarisation_of_current_percent": 33}, "structure": {"cell": {"a": 8.661, "c": 4.552}, "sites": [["La", "3f", 0.4118, 0, 0], ["La", "3g", 0.7544, 0, 0.5], ["Ga", "1a", 0, 0, 0], ["Sb", "2d", "1/3", "2/3", 0.5]], "relaxed_in": "r²SCAN+rVV10", "starting_structure": "a calculated one from the Alexandria database"}, "ground_state": {"method": "r²SCAN+rVV10", "program": "dft", "energy_above_hull_meV_per_atom": 1, "magnetic_order": "ferromagnetic"}, "notes_on_the_results": {"notes": ["The plasma frequency is 1.25 eV in the ab plane and 2.13 along c, with a root mean square of 1.60.", "The resistivity times λ is 77.1 × 10⁻¹⁶ Ω m² in the ab plane and 33.5 along c, with a harmonic mean of 53.8.", "The mean plasma frequency is 1.30 eV for the majority spin and 0.93 eV for the minority spin, which add in squares. In these sums the two spins have 0.19 and 0.36 states per eV and atom, with root-mean-square velocities of 3.35 and 1.73 × 10⁵ m/s. With one relaxation time, the current's spin polarisation is 33%, in favour of the majority spin."]}, "run_times": {"this_property": ["r²SCAN+rVV10 single point with band energies, 3 runs (9 atoms, 396 k-points, spin-polarised): from 36 s (bands at 36 k-points) to 84 s (bands at 320 k-points) on 16 vCPUs (AMD EPYC), summing to 2.8 min.", "BoltzTraP2, band interpolation and Boltzmann transport, 2 runs (9 atoms, 13 bands): 4 s (36 irreducible k-points) and 4 s (80 irreducible k-points) on 4 vCPUs (Intel Xeon).", "Together these used 45 vCPU-minutes."]}}